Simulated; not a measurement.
{"formula": "SrCuScSeS2", "space_group": "Cmcm", "property": "band gap under pressure", "method": {"name": "r²SCAN, from cells of slightly less and more volume with the shape and atoms relaxed, at 0 K", "program": "dft", "known_error": "In our tests of r²SCAN on nine mostly stiff crystals without moments, the gap's dE/d ln V was on average 1.0 eV from the measured one and its dE/dP 7 meV per GPa, though a soft crystal's error per GPa can be many times that."}, "notes": ["The remaining notes are on the crystal's structure and ground state.", "r²SCAN puts Cu's and Ag's filled d levels too high, so such a compound's gap is typically 0.6 to 1.1 eV too narrow, and can close."], "caution": "Some of these results are doubtful; see the notes after them.", "values": {"gap_slope_with_pressure_meV_per_GPa": 0.2, "gap_slope_with_log_volume_eV": -0.01, "least_direct_gap_slope_with_log_volume_eV": -0.62, "hydrostatic_bulk_modulus_GPa": 56.9}, "structure": {"cell": {"a": 3.869, "b": 13.177, "c": 10.028}, "sites": [["Sr", "4c", 0, 0.2385, 0.25], ["Cu", "4c", 0, 0.5299, 0.25], ["Sc", "4a", 0, 0, 0], ["Se", "4c", 0, 0.9184, 0.25], ["S", "8f", 0, 0.3725, 0.562]], "relaxed_in": "r²SCAN", "starting_structure": "a calculated one from the Open Quantum Materials Database"}, "ground_state": {"method": "r²SCAN", "program": "dft", "energy_above_hull_meV_per_atom": 24, "band_gap_eV": 1.06, "magnetic_order": "none"}, "notes_on_the_results": {"notes": ["With 2% less and more volume (steps of 0.02 in ln V), and the shape and atoms relaxed, the pressure changes by +1.20 and −1.08 GPa, which is a bulk modulus of 56.9 GPa. Each 1% of volume changes a by 0.21%, b by 0.41% and c by 0.38%.", "The r²SCAN gap changes by −2 meV when squeezed and by −2 meV when stretched, so dE/d ln V is −0.01 eV and dE/dP is 0.2 meV per GPa. The two sides differ, so that slope is rough.", "The least direct gap changes by +11 meV when squeezed and by −14 meV when stretched, so its dE/d ln V is −0.62 eV and its dE/dP is 10.9 meV per GPa.", "In this method a strain lowers the structure's energy, so it is mechanically unstable, and these results are for it with its symmetry kept.", "A slope of under 1 eV in the volume is within the method's error, so even its sign is unsure."]}, "run_times": {"this_property": ["r²SCAN relaxation in a fixed cell, 6 runs (12 atoms, 160 k-points): from 8 s (1 step) to 21 s (4 steps) on 16 vCPUs (AMD EPYC), summing to 85 s.", "r²SCAN single point with band energies, 3 runs (12 atoms, 48 k-points): from 13 s (bands at 28 k-points) to 15 s (bands at 31 k-points) on 4 vCPUs (AMD EPYC), summing to 42 s.", "Together these used 25 vCPU-minutes."]}}